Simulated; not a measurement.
{"step": "Al(iPr-amd)(C2H5)* → Al(iPr-amd)* + C2H5*", "abbreviations": {"iPr-amd": "N,N'-diisopropylacetamidinate, C8H17N2"}, "face": "NiAl(110)", "about": "Part of a network of reactions for the thermal atomic layer deposition of NiAl on itself. The slab was cut from the crystal at rev-vdW-DF2's lattice (a = 2.881 Å), and is 6.2 Å thick, with its lowest 50% of atoms held and Al and Ni outermost. In rev-vdW-DF2 it had the lowest surface energy of 8 endings of 5 low-index faces that aren't polar, each in its smallest cell, at chemical potentials midway between those of the film's equilibria with its two neighbouring solids. In rev-vdW-DF2's tests of this slab with Cl, CO and an adatom, a finer k-mesh than the energies' moved an energy of adsorption by up to 0.02 eV (1.2%), a wider cell (where the site was the same) by 0.01 eV (1.1%), and more held layers by 0.04 eV (2.9%), where the percentages are of those energies' mean size.", "method": "Plane-wave PAW DFT in our DFT code. rev-vdW-DF2 made the structures and vibrations, from starts that learned potentials proposed, and r²SCAN+rVV10, optB88-vdW and RPBE are single points on those structures. optB88-vdW is close kin to rev-vdW-DF2, so their agreement shows little, and RPBE has no dispersion, so it binds large fragments too weakly. A star marks what is adsorbed. Each fragment is alone in its cell on a clean face, where a film that grows is crowded and rough. Energies are electronic, with no zero-point energy unless they say so. The slab is Al56Ni56, with its lowest 56 atoms held, in a cell of 1.64 nm² by 25 Å, with a dipole correction. Its k-mesh is 2×2 shifted for structures and 3×3 for energies, which are extrapolated from a Gaussian smearing of 0.2 eV. Each energy had a search for lower electronic states. rev-vdW-DF2's also tested for a magnet, and the other methods have spin only where it found one. Wavenumbers are with the slab held still, so by the reduced mass the stretch of a bond to one of its atoms is too low, by up to about half where that atom is much the lighter. Reactants and products are each at their lowest found, and apart, from runs that aren't among those timed here. Atoms count as bonded within 1.22 times the sum of their covalent radii plus 0.1 Å, and hollows of different stacking aren't told apart.", "search": "The learned potential PET-MAD began 18 scans and 40 guesses with the bonds half made, and refined the lowest, which it also tried at 24 other places. Another learned potential climbed from 32 copies of the lowest tops. DFT tried 5 of the lowest paths, and a lower one may exist. Moves between sites and conformers are taken to be faster than the step. One calculator jumped between all these structures, which is the likely cause of any warning on its trajectory's energy.", "known_errors": ["Against 15 barriers of small molecules on Ru, Rh, Ir and NiAl, derived from measurements (three are those of functionals that match molecular beams, one of them RPBE), the mean absolute error was 0.41 eV (46% of the mean size) in rev-vdW-DF2, 0.50 (55%) in r²SCAN+rVV10, 0.35 (39%) in optB88-vdW and 0.16 (18%) in RPBE. On average rev-vdW-DF2 put the 7 from the gas 0.56 eV (77%) too low, the 5 splittings on the surface 0.29 eV (31%) too low and the 3 recombinations 0.28 eV (22%) too high. In rev-vdW-DF2, 29 differences between them of over 0.2 eV (0.87 on average) were 58% off, and 86% had the right sign. So rev-vdW-DF2 missed our pass mark (0.2 eV and 25%, with differences under 50% off and 85% right in sign). RPBE met it. Trends between faces are barely tested. No measured case had a halogen, a precursor or a large ligand, or was on Mo or a silicide.", "In all 26 whole reactions that were checked against tabulated enthalpies (of metal halides, carbonyls and RuO₄), all four methods put the way from the gaseous precursor to the film too far uphill, by a mean 1.6 to 1.9 eV a molecule (47% to 57% of the mean size). Their spread doesn't show this error, and how it's shared among the steps is unknown.", "A random 162 steps were searched again on PET-MAD alone, about three times as hard and from another seed. In rev-vdW-DF2 its top was over 0.1 eV lower (about 14% of a typical barrier) in 24, and that much higher in 11. Only 10 of the lower ones were converged saddles that lead to the products, and those were at most 0.5 eV lower.", "As a test of the program alone, VASP made r²SCAN+rVV10 single points on the same structures for 1099 steps of smaller fragments without spin. Its barriers differed from our DFT code's by a mean 0.004 eV (0.6% of their mean size), and by at most 0.03."], "outcome": "The top is a saddle that was converged on DFT's forces, with a negative curvature along its mode. DFT relaxations from its two sides gave the structures before and after it. Those could stop at 0.05 eV/Å, so either may be a shelf and no true minimum.", "top_above_the_reactants_eV": {"rev-vdW-DF2": 0.66, "r²SCAN+rVV10": 0.6, "optB88-vdW": 0.7, "RPBE": 0.44, "range": "0.26 eV, 43% of their mean size (0.10 eV without RPBE)"}, "reaction_energy_eV": {"rev-vdW-DF2": 0.38, "r²SCAN+rVV10": 0.38, "optB88-vdW": 0.41, "RPBE": -0.15, "range": "0.56 eV, 170% of their mean size (0.03 eV without RPBE)", "signs": "differ, but only by RPBE's"}, "rates": {"about": "By transition-state theory, at kT/h over the highest in free energy of the top and the two sides, with no tunnelling, diffusion or count of equivalent paths. Where two fragments meet, a constant is per site, and is to be multiplied by both coverages. The adsorbate's atoms vibrate harmonically on a rigid slab, with imaginary modes and those under 50 cm⁻¹ raised to that, which understates the entropy of what is loosely bound.", "°C": [200, 300, 400], "forward": {"rev-vdW-DF2_zero_point_change_to_the_top_eV": -0.05, "rev-vdW-DF2_prefactor_over_the_top_at_300_°C_per_s": "4.0e+13", "log10_rate_constant_per_s": {"rev-vdW-DF2": [7.1, 8.3, 9.1], "r²SCAN+rVV10": [7.6, 8.7, 9.5], "optB88-vdW": [6.5, 7.8, 8.7], "RPBE": [9.4, 10.2, 10.7], "range": [2.9, 2.4, 2.0], "range_without_RPBE": [1.1, 0.9, 0.8]}}, "backward": {"rev-vdW-DF2_zero_point_change_to_the_top_eV": -0.02, "rev-vdW-DF2_prefactor_over_the_top_at_300_°C_per_s": "4.9e+11", "log10_rate_constant_per_s": {"rev-vdW-DF2": [9.0, 9.5, 9.8], "r²SCAN+rVV10": [9.6, 9.9, 10.2], "optB88-vdW": [8.8, 9.3, 9.6], "RPBE": [5.7, 6.7, 7.5], "range": [3.9, 3.2, 2.7], "range_without_RPBE": [0.8, 0.6, 0.6]}}}, "in_rev-vdW-DF2": {"apart": {"Al(iPr-amd)(C2H5)*": "Al to 1 Al and 1 Ni; N to 1 Al", "Al(iPr-amd)*": "Al to 2 Al and 2 Ni", "C2H5*": "C to 1 Al"}, "along_the_path": {"before": {"eV_against_the_top_on_the_structures_mesh": -0.52, "parting_Al1–C2_Å": 2.0, "bonded": "Al to 1 Al and 1 Ni"}, "top": {"eV_against_the_top_on_the_structures_mesh": 0.0, "parting_Al1–C2_Å": 3.05, "bonded": "Al to 2 Al and 2 Ni; C to 1 Al"}, "after": {"eV_against_the_top_on_the_structures_mesh": -0.03, "parting_Al1–C2_Å": 3.29, "bonded": "Al to 2 Al and 2 Ni; C to 1 Al and 1 Ni"}}, "at_the_top": {"bonds_to_the_slab_Å": {"Al1–Ni(s)": [2.43, 2.47], "Al1–Al(s)": [2.79, 2.82], "C2–Al(s)": [2.1]}, "own_bonds_Å": {"C2–C5": 1.53, "Al1–C13": 2.37, "C9–C13": 1.5, "Al1–N14": 1.94, "C13–N14": 1.33, "N14–C15": 1.46, "C15–C17": 1.53, "C15–C21": 1.53, "Al1–N25": 1.94, "C13–N25": 1.35, "N25–C26": 1.46, "C26–C28": 1.53, "C26–C32": 1.53}, "bader_charge_e": 0.13, "bader_charges_e": {"Al1": 1.69, "C2": -0.62, "C5": 0.02, "C9": 0.02, "C13": 0.97, "N14": -1.37, "C15": 0.37, "C17": 0.02, "C21": 0.02, "N25": -1.35, "C26": 0.38, "C28": 0.02, "C32": 0.02}, "work_function_eV": {"clean": 4.87, "with_it": 3.71}, "d_band_centre_of_the_bonded_atoms_when_clean_eV": -1.54, "largest_move_of_a_slab_atom_Å": 0.17, "wavenumbers_cm-1": "38i 35 40 52 61 71 77 86 92 96 106 115 137 157 179 184 202 209 212 224 231 243 258 276 290 363 374 395 417 431 458 493 531 537 570 666 782 821 863 871 897 902 909 924 927 930 974 1000 1011 1070 1109 1117 1120 1146 1148 1159 1188 1231 1299 1322 1332 1341 1347 1348 1349 1351 1361 1368 1370 1408 1423 1423 1426 1429 1430 1433 1439 1440 1443 1450 1452 1454 1505 2699 2867 2896 2901 2909 2927 2930 2932 2941 2954 2961 2978 2992 2997 3000 3002 3005 3006 3008 3010 3014 3094", "structure_Å": "Al1 0.00 0.00 1.86; C2 -2.07 2.24 2.05; H3 -2.18 1.28 2.60; H4 -3.14 2.55 1.91; C5 -1.37 3.29 2.92; H6 -0.30 3.05 3.06; H7 -1.41 4.28 2.44; H8 -1.83 3.36 3.91; C9 -0.05 -0.86 5.62; H10 -0.90 -1.47 5.91; H11 -0.03 0.05 6.24; H12 0.88 -1.42 5.84; C13 -0.09 -0.49 4.17; N14 -1.03 -0.83 3.29; C15 -2.22 -1.66 3.47; H16 -2.67 -1.69 2.46; C17 -1.90 -3.11 3.84; H18 -1.51 -3.21 4.86; H19 -1.15 -3.53 3.15; H20 -2.81 -3.72 3.76; C21 -3.27 -1.02 4.39; H22 -3.49 0.01 4.06; H23 -4.20 -1.60 4.35; H24 -2.94 -0.98 5.44; N25 0.85 0.27 3.58; C26 2.10 0.66 4.23; H27 1.92 0.73 5.32; C28 2.56 2.03 3.74; H29 1.80 2.80 3.95; H30 2.73 2.02 2.65; H31 3.50 2.32 4.23; C32 3.18 -0.40 4.00; H33 2.86 -1.39 4.35; H34 4.12 -0.13 4.52; H35 3.41 -0.49 2.92; Al(s) -1.25 1.86 0.15; Al(s) 1.19 -1.62 -0.07; Ni(s) 1.08 0.90 -0.12; Ni(s) -1.16 -0.72 -0.20"}}, "notes": ["Whatever has over nine atoms other than H is in a wider cell than the rest. Each energy is taken against its own cell's clean slab."], "run_times": ["a search for a fragment's poses with the learned potential PET-MAD (147 atoms): 1,256 s on 16 vCPUs (AMD EPYC).", "a search for a step's saddles with the learned potential PET-MAD (147 atoms): 2,237 s on 16 vCPUs (AMD EPYC).", "rev-vdW-DF2 search for a saddle and its ends in our DFT code, with the learned potential PET-MAD choosing the steps, 2 runs (147 atoms): 1,528 to 1,625 s each on 16 vCPUs (AMD EPYC, Intel Xeon).", "rev-vdW-DF2 relaxation of a slab in our DFT code (112 atoms): 39 s on 16 vCPUs (AMD EPYC).", "rev-vdW-DF2 single point on a slab in our DFT code, with a search for lower electronic states, 3 runs (112 to 147 atoms): 30 to 427 s each on 16 vCPUs (AMD EPYC).", "r²SCAN+rVV10 single point on a slab in our DFT code, with a search for lower electronic states, 2 runs (112 to 147 atoms): 181 to 271 s each on 16 vCPUs (AMD EPYC).", "optB88-vdW single point on a slab in our DFT code, with a search for lower electronic states, 2 runs (112 to 147 atoms): 49 to 85 s each on 16 vCPUs (AMD EPYC).", "RPBE single point on a slab in our DFT code, with a search for lower electronic states, 2 runs (112 to 147 atoms): 39 to 64 s each on 16 vCPUs (AMD EPYC).", "searches for saddles and their ends with a learned potential, and not DFT (147 atoms): 27 s on one shared H100.", "rev-vdW-DF2 force constants of an adsorbate by finite differences in our DFT code, 6 runs (147 atoms): 816 to 4,051 s each on 16 vCPUs (AMD EPYC, Intel Xeon)."]}